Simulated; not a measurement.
{"formula": "TiMnCo", "space_group": "Imma", "property": "optical response and colour of a metal", "method": {"name": "r²SCAN", "program": "dft", "known_error": "In our tests on 21 metals, its reflectance near 633 nm missed the measured one by 4 percentage points in the median, but by 19 to 28 in copper, TiN and AuAl₂, and in an earlier test by 38 in VN."}, "notes": ["The spectrum is that of independent particles, without local fields or spin–orbit coupling. The free electrons' damping isn't calculated, but taken as 0.1 eV. The transitions between bands are smeared by 0.1 eV, and their lifetimes, which would smooth peaks and dips, are left out.", "A reflectance is a flat surface's at normal incidence, and the colour is that of its mirror reflection in daylight. They and ε are means over polarisations. The film is free-standing and has that mean ε, and the sunlight is AM1.5G. The sphere is far smaller than the wavelength, and a value for a range is a mean over photon energy.", "These are the figures of the magnetic order that is given, and can change much with that order. The plasma energy and colour can be far off if the moments are false.", "The lowest plasmon is taken as the first energy at which ε₁ rises through zero with an ε₂ under 2, or under 5 if that zero is sharp. The strongest peak of energy loss can lie far higher. Over 8 eV ε₁ often grazes zero, so the plasmon can be many eV wide, and another zero could have counted. Its energy hasn't been tested against measurement.", "The remaining notes are on the crystal's structure and ground state.", "r²SCAN puts the magnetic metals Cr, Fe and Co too low in energy beside many of their compounds, so one that has been made can seem unstable, most of all where that element is among its competing phases.", "r²SCAN can give a metal moments that are too large, or that the real one lacks, and can choose the wrong order."], "structure": {"cell": {"a": 5.088, "b": 4.806, "c": 6.641}, "sites": [["Ti", "4e", 0, 0.25, 0.6335], ["Mn", "4c", 0.25, 0.25, 0.25], ["Co", "4a", 0, 0, 0]], "relaxed_in": "r²SCAN", "starting_structure": "a calculated one from the Alexandria database"}, "values": {"unscreened_plasma_energy_of_free_electrons_eV": 3.39, "least_unscreened_plasma_energy_over_polarisations_eV": 3.11, "polarisation_of_plasmon_and_onset": "along b", "lowest_plasmon_eV": 9.38, "interband_onset_eV": null, "reflectance_percent": {"450 nm": 55, "550 nm": 59, "633 nm": 61, "650 nm": 61}, "permittivity_at_633_nm": {"ε1": -0.74, "ε2": 31}, "interband_ε2": {"0.5 eV": 61, "0.75 eV": 55, "1 eV": 36, "1.25 eV": 30, "1.5 eV": 31, "2 eV": 29, "3 eV": 17, "5 eV": 9.2}, "plasmonic_quality_−ε1/ε2_at_633_nm": 0.02, "colour_CIELAB": {"L*": 81, "a*": 0, "b*": 4, "C*": 4}, "sunlight_absorbed_by_an_opaque_piece_percent": 40, "daylight_through_a_10_nm_film_percent": 17, "width_of_hyperbolic_range_eV": 0.0, "absorption_of_a_small_sphere_in_water_um2_per_um3": {"400 to 700 nm": 12, "700 to 1350 nm": 4.1}, "mean_interband_ε2_from_800_to_2500_nm": 42}, "ground_state": {"method": "r²SCAN", "program": "dft", "energy_above_hull_meV_per_atom": 53, "magnetic_order": "ferrimagnetic"}, "notes_on_the_results": {"notes": ["The free electrons' plasma energy is 3.39 eV (3.4 along a, 3.6 along b and 3.1 along c). The plasmon is given for light polarised along b, where the crystal conducts best. That polarisation's ε₁ first rises through zero at 0.54 eV, but with an ε₂ of 73 that is too damped to count as a plasmon. The lowest zero that is sharp, or has little loss, is the plasmon at 9.38 eV.", "For light polarised along b, the ε₂ of the transitions between bands is already over 1 at 0.3 eV, the lowest energy that is looked at, so no onset is given. A clear window, in which it stays under 1 just above the plasmon, is looked for only where the plasmon lies under 5 eV.", "At 633 nm, by axis, ε is −2.8 + 25i along a, −0.91 + 31i along b and 1.5 + 35i along c. Depending on the polarisation, it reflects 60% along a, 61% along b and 62% along c, a contrast of 2 points.", "The absorption of a small sphere of it in water has no strong, clear peak between 0.5 and 5 eV, but rises to 53 μm² per μm³ by 5 eV. The sphere's plasmon needs ε₁ near −3.5 and a small ε₂.", "From 1.82 eV to 2.00 eV, ε₁ is negative for one polarisation and positive for another, and that is the widest of several such stretches. But to count as hyperbolic it has to be larger in size than ε₂ in both, and no such range is 0.05 eV wide. Within that stretch it comes nearest at 1.91 eV, where ε is −2.6 + 27i along a, 0.98 + 31i along b and 3.5 + 36i along c."]}, "run_times": {"this_property": ["r²SCAN single point with independent-particle optics (6 atoms, 10×10×10 k-mesh, 106 bands, k·p interpolation between the k-points, spin-polarised): 3.4 min on 4 vCPUs (AMD EPYC)."]}}